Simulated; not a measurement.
{"formula": "Sc4GaTeSe2", "space_group": "P2/m", "property": "Bader charges", "method": {"name": "r²SCAN, with Bader's analysis of the density", "program": "our DFT code", "known_error": "In our tests on over 100 crystals, our DFT code's and VASP's mean charges of an element differed by 0.01 e in the median, and by about 0.3 e at most, in perchlorates, where our DFT code's match a calculation with all the electrons."}, "notes": ["Sites are numbered by element in the order of the structure's list, and are given only where an element's atoms differ by 0.05 e or more.", "A Bader charge is not an oxidation state: in a salt it's usually smaller, and in an alloy it also counts how the atoms share the space.", "Our own script averages the atoms' charges, and gives any maximum of the density on a bond between two like atoms of a non-metal or metalloid to those atoms.", "Electrons between the atoms, as in an electride, count as an atom's unless the density has a maximum there.", "The values leave out spin–orbit coupling."], "values": {"mean_charges_e": {"Sc": 1.56, "Ga": -1.88, "Te": -1.39, "Se": -1.49}, "charges_of_unlike_sites_e": {"Se1": -1.54, "Se2": -1.44}, "mean_basin_volumes_Å3": {"Sc": 12.0, "Ga": 31.1, "Te": 35.4, "Se": 30.6}}, "structure": {"cell": {"a": 6.88, "b": 3.908, "c": 6.91, "beta": 108.95}, "sites": [["Sc", "2m", 0.2562, 0, 0.7759], ["Sc", "2n", 0.2463, 0.5, 0.2348], ["Ga", "1a", 0, 0, 0], ["Te", "1f", 0, 0.5, 0.5], ["Se", "1e", 0.5, 0.5, 0], ["Se", "1g", 0.5, 0, 0.5]], "relaxed_in": "r²SCAN", "starting_structure": "a calculated one from the Alexandria database"}, "ground_state": {"method": "r²SCAN", "program": "our DFT code", "energy_above_hull_meV_per_atom": 66, "magnetic_order": "none"}, "run_times": {"this_property": ["Our DFT code, r²SCAN single point with Bader charges (8 atoms, 490 k-points): 15 s on 16 vCPUs (AMD EPYC)."]}}